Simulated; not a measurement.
{"formula": "Ga4AsP3", "space_group": "P-43m", "property": "point defect", "of": {"defect": "As on Ga's site"}, "method": {"name": "DD-RSH-CAM supercell at one k-point, with the atoms held where r²SCAN left them after a search in PBEsol, and corrected for its size", "program": "VASP 6.6.1, with our DFT code for the band gap and the permittivities, and pydefect 0.10.1 for the correction", "known_error": "This sort of defect wasn't checked systematically, but donors' levels deeper than 0.1 eV were 0.4 eV from measured ones on average, and anion vacancies' 0.2 eV."}, "notes": ["Only the nearest neighbours are listed, so longer bonds may be left out.", "The remaining notes are on the crystal's structure and ground state.", "The gap in r²SCAN is typically 20 to 30% too narrow, by our tests."], "values": {"host_band_gap_eV": 1.96, "stable_charges": [2, 1, 0], "transition_levels": [{"charges": "+2/+1", "above_valence_band_eV": 0.8, "below_conduction_band_eV": 1.16}, {"charges": "+1/0", "above_valence_band_eV": 1.18, "below_conduction_band_eV": 0.78}]}, "structure": {"cell": {"a": 5.505}, "sites": [["Ga", "4e", 0.2542, 0.2542, 0.2542], ["As", "1a", 0, 0, 0], ["P", "3c", 0, 0.5, 0.5]], "relaxed_in": "r²SCAN", "starting_structure": "an ordered model of a disordered alloy, made by putting other elements into a structure from the Materials Project or the Crystallography Open Database and relaxing it with the learned potential PET-OMat"}, "ground_state": {"method": "r²SCAN", "program": "our DFT code", "energy_above_hull_meV_per_atom": 6, "magnetic_order": "none"}, "notes_on_the_results": {"notes": ["Charges from +2 to −2 were calculated, in a supercell of 48 atoms whose images lie 9.5 Å apart. There, at one mean-value k-point, away from Γ, VASP relaxed 17 defect structures with PBEsol, and then, with r²SCAN, the best at each charge that the defect held. A relaxation stops, often at its first step in the second functional, once it is predicted to gain under 4 meV more in the first or 8 meV in the second, and that gain is counted. One that runs out of steps may have up to 50 meV left. The size correction (after Kumagai and Oba) uses a static permittivity of 11.8.", "VASP then ran DD-RSH-CAM on five of the defect's structures and on the perfect cell, with the atoms held. Those are the states that were stable in r²SCAN or might become so, and the hybrid hasn't tested any other charge. The valence-band top is the perfect cell's highest level, moved by r²SCAN's step from its k-point to the true top, and the gap of 2.0 eV is DD-RSH-CAM's by our DFT code. DD-RSH-CAM's share of exact exchange falls from 100% at short range to 10% at long range, which is the inverse of the crystal's electronic permittivity, and is half way between at 0.4 Å.", "As the Fermi level rises through the gap, the defect's charge goes from +2 to +1, then 0. (+2/+1) lies 0.80 eV above the valence-band top and 1.16 eV below the conduction-band bottom. (+1/0) lies 1.18 eV above the valence-band top and 0.78 eV below the conduction-band bottom. No negative state was found to be stable in the gap (though the crossing (0/−1) lies only 0.04 eV inside the conduction band).", "Counting from the valence-band top, the study from r²SCAN's energies, in HSE06's gap of 1.9 eV, has (+2/+1) at 0.58 eV; (+1/0) at 1.00 eV; (0/−1) at 1.91 eV. That puts (+2/+1) 1.37 eV, (+1/0) 0.94 eV and (0/−1) 0.03 eV below HSE06's conduction-band bottom.", "At a charge of +2, it has 3 P at 2.36 Å and 1 As at 2.45 Å, where Ga had 3 P at 2.37 Å and 1 As at 2.42 Å. At a charge of +1, with one unpaired electron and 80% of the atoms' spin on three P and two As, it has 3 P at 2.44 Å and 1 As at 2.49 Å, where Ga had 3 P at 2.37 Å and 1 As at 2.42 Å. At a charge of 0, it has 3 P at 2.50 to 2.58 Å and 1 As at 2.53 Å, where Ga had 3 P at 2.37 Å and 1 As at 2.42 Å."]}, "run_times": {"this_property": ["Our DFT code, r²SCAN DFPT permittivity and Born charges with their ground state (8 atoms, 5×5×5 k-mesh, 7×7×7 k-mesh for the density and further k-points of its own for the field's response): 62 s on 4 vCPUs (AMD EPYC).", "Our DFT code, RPA@r²SCAN dielectric matrix at one q-point with its ground state (8 atoms, 4 k-points, 696 empty bands, 150 eV screening cutoff): 9 s on 16 vCPUs (AMD EPYC).", "Our DFT code, DD-RSH-CAM single point (8 atoms, 54 k-points): 15 s on 16 vCPUs (AMD EPYC).", "Our DFT code, DD-RSH-CAM's screened stand-in single point with band energies (8 atoms, 54 k-points, bands at 1 k-point): 26 s on 16 vCPUs (AMD EPYC).", "Our DFT code, r²SCAN single point (8 atoms, 54 k-points): 8 s on 4 vCPUs (AMD EPYC).", "Our DFT code, HSE06 single point with band energies (8 atoms, 54 k-points, bands at 1 k-point): 14 s on 16 vCPUs (AMD EPYC).", "Our DFT code, r²SCAN single point with band energies (8 atoms, 108 k-points, bands at 4 k-points): 9 s on 4 vCPUs (AMD EPYC).", "Our DFT code, r²SCAN DFPT Γ-point phonons, permittivity and Born charges with their ground state (8 atoms, 5×5×5 k-mesh, 7×7×7 k-mesh for the density and further k-points of its own for the field's response): 32 s on 16 vCPUs (AMD EPYC).", "pydefect, finite-size charge corrections, 20 runs: 2 to 3 s each on 4 vCPUs, summing to 42 s.", "Its runs, timed or not, include those on the perfect crystal, and the semilocal search for the defect's structures."]}}